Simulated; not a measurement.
{"formula": "CoGa", "space_group": "Pm-3m", "property": "a calculation that gave no result", "of": {"calculation": "the phonons' Boltzmann equation", "settings": {"functional": "r2SCAN", "temperature": 300, "grain": 100}}, "method": {"name": "the phonons' Boltzmann equation, for the crystal as relaxed in r²SCAN", "program": "dft"}, "notes": ["The remaining notes are on the crystal's structure and ground state.", "r²SCAN can give a metal moments that are too large, or that the real one lacks, and can choose the wrong order."], "caution": "The crystal's structure or ground state is in some doubt; see the notes after the results.", "structure": {"cell": {"a": 2.856}, "sites": [["Co", "1a", 0, 0, 0], ["Ga", "1b", 0.5, 0.5, 0.5]], "relaxed_in": "r²SCAN", "starting_structure": "a measured one from the Crystallography Open Database"}, "ground_state": {"method": "r²SCAN", "program": "dft", "energy_above_hull_meV_per_atom": 0, "magnetic_order": "antiferromagnetic"}, "notes_on_the_results": {"notes": ["The conductivity isn't settled, since in 2 of the first 2 pairs of displaced supercells the electrons settled with other magnetic moments than the crystal's at rest. The supercells have other k-points and another smearing than the ground state, which can change a metal's moments too.", "The remaining notes are on the crystal's structure and ground state.", "In its magnetic order, a distortion strains the crystal by up to 1.9%, which is averaged out in the structure that is given."]}, "run_times": {"this_calculation": ["Drawing of randomly displaced supercells: 1 s on 4 vCPUs (Intel Xeon).", "r²SCAN single point, 2 runs (32 atoms, 48 k-points, spin-polarised): 4.2 to 8.0 min each on 16 vCPUs (AMD EPYC).", "r²SCAN single point, 2 runs (32 atoms, 60 k-points, spin-polarised): 8.6 to 9.3 min each on 32 vCPUs (AMD EPYC).", "r²SCAN single point, with its SCF unconverged, 2 runs (32 atoms, 60 k-points, spin-polarised): 7.9 to 9.1 min each on 16 vCPUs (AMD EPYC).", "Together these used 17 vCPU-hours."]}}